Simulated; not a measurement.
{"formula": "Mg3ZnV8O16", "space_group": "C2", "property": "band gap and magnetic moments under pressure", "method": {"name": "r²SCAN+U (U = 1 eV on V), from cells of slightly less and more volume with the shape and atoms relaxed, at 0 K", "program": "dft", "known_error": "In our tests of r²SCAN on nine mostly stiff crystals without moments, the gap's dE/d ln V was on average 1.0 eV from the measured one and its dE/dP 7 meV per GPa, though a soft crystal's error per GPa can be many times that, and those tests say nothing of a magnet's slopes."}, "notes": ["The remaining notes are on the crystal's structure and ground state.", "In our tests on oxides, the gap in r²SCAN with a U missed measured ones by 0.5 eV on average, and was about as often too wide as too narrow.", "r²SCAN+U can choose the wrong magnetic order, or give one to a crystal that really has none.", "With a U, an order of the d orbitals can distort a crystal far more than it really does."], "values": {"gap_slope_with_pressure_meV_per_GPa": -7.4, "gap_slope_with_log_volume_eV": 1.33, "least_direct_gap_slope_with_log_volume_eV": null, "log_moment_slope_with_log_volume": 0.25, "hydrostatic_bulk_modulus_GPa": 179}, "structure": {"cell": {"a": 8.468, "b": 8.34, "c": 8.468, "beta": 90}, "sites": [["Mg", "2a", 0, 0, 0], ["Mg", "4c", 0.2499, 0.2499, 0.749], ["Zn", "2b", 0, 0.4998, 0.5], ["V", "4c", 0.124, 0.1249, 0.3745], ["V", "4c", 0.1238, 0.3755, 0.1258], ["V", "4c", 0.1241, 0.625, 0.874], ["V", "4c", 0.1239, 0.8753, 0.6252], ["O", "4c", 0.1115, 0.8857, 0.3807], ["O", "4c", 0.1118, 0.3854, 0.8806], ["O", "4c", 0.1196, 0.1146, 0.611], ["O", "4c", 0.12, 0.615, 0.1111], ["O", "4c", 0.1307, 0.1357, 0.1385], ["O", "4c", 0.1308, 0.6353, 0.6381], ["O", "4c", 0.1389, 0.3649, 0.3702], ["O", "4c", 0.1388, 0.8648, 0.8693]], "relaxed_in": "r²SCAN+U (U = 1 eV on V)", "starting_structure": "a guess, made by putting other elements into another crystal's structure, and relaxing or resizing it with learned potentials"}, "ground_state": {"method": "r²SCAN+U", "program": "dft", "energy_above_hull_meV_per_atom": 0, "band_gap_eV": 1.41, "magnetic_order": "antiferromagnetic"}, "notes_on_the_results": {"notes": ["With 2% less and more volume (steps of 0.02 in ln V), and the shape and atoms relaxed, in the same magnetic order, the pressure changes by +3.74 and −3.44 GPa, which is a bulk modulus of 179 GPa. Each 1% of volume changes a by 0.34%, b by 0.32% and c by 0.34%, and the angles too.", "The r²SCAN+U gap changes by −27 meV when squeezed and by +26 meV when stretched, so dE/d ln V is 1.33 eV and dE/dP is −7.4 meV per GPa.", "The least direct gap is given no slope, since the cell folds the bands of a smaller one.", "The integral of the spin density's size, which is 0.57 μB per atom, changes by −0.50% when squeezed and by +0.49% when stretched, so d ln m/d ln V is 0.25.", "The remaining notes are on the crystal's structure and ground state.", "The crystal's structure is within 0.1 Å of space group C222.", "The crystal's relaxation began in space group P-4m2 with 28 atoms in the primitive cell, and didn't keep that symmetry."]}, "run_times": {"this_property": ["r²SCAN+U relaxation in a fixed cell, 7 runs (56 atoms, 90 k-points, spin-polarised): from 2.0 min (1 step) to 7.3 min (6 steps) on 16 vCPUs (AMD EPYC), summing to 32 min.", "r²SCAN+U single point with band energies, 3 runs (56 atoms, 90 k-points, bands at 47 k-points, spin-polarised): 2.6 to 2.8 min each on 16 vCPUs (AMD EPYC), summing to 8.1 min.", "Together these used 11 vCPU-hours."]}}